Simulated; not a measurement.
{"formula": "AgPF6", "space_group": "Fm-3m", "property": "effective masses", "method": {"name": "r²SCAN without spin–orbit coupling or phonons, as the bare bands' conductivity masses, averaged over each edge's carriers at 300 K", "program": "The DFT code and BoltzTraP2 26.3.1", "known_error": "We have no test on bands as narrow as its holes', whose masses depend strongly on the functional, and whose real carriers often hop as small polarons, while in our tests the electrons' masses of 12 semiconductors were 8% off HSE06's."}, "notes": ["The distance to the next band is the least at one k-point, among the states within 0.1 eV of the edge.", "The remaining notes are on the crystal's structure and ground state.", "r²SCAN puts Cu's and Ag's filled d levels too high, so such a compound's gap is typically 1 to 2 eV too narrow, and can close."], "caution": "The crystal's structure or ground state is in some doubt; see the notes after the results.", "structure": {"cell": {"a": 8.142}, "sites": [["Ag", "4a", 0, 0, 0], ["P", "4b", 0.5, 0.5, 0.5], ["F", "24e", 0.3014, 0, 0]], "relaxed_in": "r²SCAN", "starting_structure": "a calculated one from the Materials Project"}, "values": {"electron_mass_mₑ": 0.65, "electron_density_of_states_mass_mₑ": 0.65, "effective_density_of_conduction_states_at_300_K_per_cm3": 1.3e+19, "conduction_bottom_at": "Γ", "distance_to_the_next_conduction_band_eV": "over 5", "hole_mass_mₑ": 8.5, "hole_density_of_states_mass_mₑ": 24, "effective_density_of_valence_states_at_300_K_per_cm3": 3e+21, "valence_top_at": "X", "distance_to_the_next_valence_band_eV": 0.0}, "ground_state": {"method": "r²SCAN", "program": "dft", "energy_above_hull_meV_per_atom": 34, "magnetic_order": "none"}, "notes_on_the_results": {"notes": ["Electrons, whose edge lies at Γ: 0.65 mₑ in all directions. Their density-of-states mass, with all bands and valleys, is 0.65 mₑ. At the edge's own wavevector, the next band lies 5.26 eV higher. Among the states within 0.1 eV of the edge, that vertical distance falls to about 5.15 eV.", "The valence band comes within 0.02 eV of its top at Γ too.", "The remaining notes are on the crystal's structure and ground state.", "The crystal lies 34 meV per atom above another structure of this formula, one from Alexandria in space group R-3."]}, "run_times": {"this_property": ["r²SCAN single point with band energies, 3 runs (8 atoms, 4×4×4 k-mesh): from 5 s (bands at 20 k-points) to 13 s (bands at 113 k-points) on 4 vCPUs (AMD EPYC), summing to 25 s.", "r²SCAN single point with band energies, 2 runs (8 atoms, 4×4×4 k-mesh, bands at 320 k-points): 8 to 10 s each on 16 vCPUs (AMD EPYC).", "BoltzTraP2, band interpolation and Boltzmann transport (8 atoms, 6 bands, 140 irreducible k-points): 8 s on 4 vCPUs (AMD EPYC).", "Together these used 7.0 vCPU-minutes."]}}